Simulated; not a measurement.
{"formula": "BaIrZn3", "space_group": "Pm-3m", "property": "Mössbauer parameters", "of": {"nucleus": "193Ir"}, "method": {"name": "r²SCAN", "program": "dft", "known_error": "In our tests its isomer shifts missed 7 measured ones by 0.12 mm/s on average, of a range of 2.5, but none was in an alloy."}, "notes": ["The parameters are for atoms at rest. They are calculated with harder PAW data than usual. Velocities are for the γ ray of 73 keV.", "The isomer shift is against Ir metal, from the density at the nucleus by a straight line that is fitted to the measured shifts of 7 sites. So few sites make the known error itself unsure, and five of them are complex ions, which we calculated in salts of our own choice.", "The values leave out spin–orbit coupling."], "values": {"sites": {"Ir": {"isomer_shift_mm_per_s": 0.46, "quadrupole_splitting_mm_per_s": 0}}}, "structure": {"cell": {"a": 4.87}, "sites": [["Ba", "1a", 0, 0, 0], ["Ir", "1b", 0.5, 0.5, 0.5], ["Zn", "3c", 0, 0.5, 0.5]], "relaxed_in": "r²SCAN", "starting_structure": "a calculated one from the Open Quantum Materials Database"}, "ground_state": {"method": "r²SCAN", "program": "dft", "energy_above_hull_meV_per_atom": 0, "magnetic_order": "none"}, "notes_on_the_results": {"notes": ["By Löwdin's projections, Ir's d orbitals hold 8.58 electrons. These counts move charge from anions to cations, so they compare only between sites with like neighbours, and to about 0.03 electron."]}, "run_times": {"this_property": ["r²SCAN single point with electric field gradients, 2 runs (5 atoms, 800 eV cutoff): 42 s (13×13×13 k-mesh) and 65 s (3,456 k-points) on 4 vCPUs (Intel Xeon).", "r²SCAN single point (5 atoms, 686 k-points): 12 s on 4 vCPUs (Intel Xeon).", "Together these used 7.9 vCPU-minutes."]}}